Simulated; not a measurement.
{"formula": "MoRhIr2", "space_group": "Ama2", "property": "relaxed structure and formation energy", "method": {"name": "r²SCAN", "program": "dft", "known_error": "On alloys and other crystals with few anions or none in our tests, it missed measured formation enthalpies by 0.05 eV per atom and volumes by 1.5% on average. Its competing phases and elements may have used any of our builds. Put on one zero, their energies agreed within 0.13 meV per atom in nine of ten, but about one magnetic run in fifty ended in another state."}, "notes": ["A learned potential took the relaxation's first steps, and DFT finished it. No distortion of lower symmetry was looked for, except any that an order of spins or orbitals brings, so the crystal may be unstable against one.", "The values with spin–orbit coupling rest on a further run, with no atom moved. All the others leave it out.", "The hull is built from a list of measured and predicted phases of these elements, in the same method. Most of those were relaxed by a learned potential and then loosely by DFT, which in a few left the potential's cell as it was.", "In our tests the cohesive energies of 22 transition metals missed by 0.4 eV per atom on average, and a compound carries its elements' errors in proportion.", "The states at the Fermi level are averaged over about 0.1 eV.", "A label such as Ir1 counts that element's sites, in the structure's order.", "The formation energy is relative to bcc Mo, fcc Rh and fcc Ir.", "Our list of phases has no other structure of this formula, so none was compared."], "values": {"formation_energy_eV_per_atom": -0.337, "energy_above_hull_meV_per_atom": 0, "cohesive_energy_eV_per_atom": 6.67, "band_gap_eV": 0.0, "states_at_fermi_level_per_eV_per_atom": 0.63, "unenhanced_sommerfeld_coefficient_mJ_per_K2_per_mol_of_atoms": 1.48, "density_g_per_cm3": 16.99, "volume_Å3_per_atom": 14.25, "magnetic_order": "none", "formation_energy_with_spin_orbit_eV_per_atom": -0.335, "band_gap_with_spin_orbit_eV": 0.0, "states_at_fermi_level_with_spin_orbit_per_eV_per_atom": 0.63, "dimensions_of_bonding": 3, "is_polar": true, "nearest_neighbours_Å": {"Ir–Ir": 2.69, "Rh–Rh": 2.69, "Mo–Ir": 2.7, "Mo–Rh": 2.7}, "neighbours": {"Mo": "4 Rh (2 at 2.70, 1 at 2.74 and 1 at 2.75 Å) and 8 Ir at 2.70 to 2.75 Å [anticuboctahedron]", "Rh": "2 Rh at 2.69 Å, 4 Mo (2 at 2.70, 1 at 2.74 and 1 at 2.75 Å) and 6 Ir (2 at 2.70, 3 at 2.74 and 1 at 2.75 Å) [anticuboctahedron]", "Ir1": "4 Mo (2 at 2.70, 1 at 2.73 and 1 at 2.75 Å), 4 Ir (2 at 2.70, 1 at 2.73 and 1 at 2.75 Å) and 4 Rh (2 at 2.70, 1 at 2.74 and 1 at 2.75 Å) [anticuboctahedron]", "Ir2": "6 Ir at 2.69 to 2.75 Å, 4 Mo (2 at 2.71, 1 at 2.74 and 1 at 2.75 Å) and 2 Rh at 2.74 Å [anticuboctahedron]"}, "shortest_distances_of_other_pairs_Å": {"Mo–Mo": 3.84}, "lowest_mixture_of_other_formulas": [{"formula": "Mo2RhIr5", "space_group": "Amm2", "share_of_atoms": 0.5, "formation_energy_eV_per_atom": -0.349, "structure_is_from": "OQMD"}, {"formula": "Mo2Rh3Ir3", "space_group": "Amm2", "share_of_atoms": 0.5, "formation_energy_eV_per_atom": -0.323, "structure_is_from": "OQMD"}], "energy_above_that_mixture_meV_per_atom": -1}, "structure": {"cell": {"a": 4.373, "b": 9.513, "c": 5.483}, "sites": [["Mo", "4b", 0.25, 0.1673, 0], ["Rh", "4b", 0.25, 0.4173, 0.2525], ["Ir", "4b", 0.25, 0.1665, 0.502], ["Ir", "4b", 0.25, 0.4176, 0.7524]], "relaxed_in": "r²SCAN", "before_relaxation": {"source": "a calculated one from the Open Quantum Materials Database", "space_group": "Ama2", "cell": {"a": 4.401, "b": 9.581, "c": 5.523}, "sites": [["Mo", "4b", 0.25, 0.1671, 0], ["Rh", "4b", 0.25, 0.4171, 0.2521], ["Ir", "4b", 0.25, 0.1666, 0.5016], ["Ir", "4b", 0.25, 0.4175, 0.7521]]}}, "notes_on_the_results": {"notes": ["The relaxed crystal is itself among the listed phases, one from OQMD.", "No lower state came from starting with parallel or opposed spins."]}, "run_times": {"relaxation_and_ground_state": ["The learned potential PET-MAD, first guess at the structure, which DFT may not use (8 atoms): 12 s on 4 vCPUs (AMD EPYC).", "r²SCAN single point, 8 runs (8 atoms): from 9 s (320 k-points, light settings) to 33 s (768 k-points) on 4 vCPUs (AMD EPYC), summing to 2.5 min.", "r²SCAN single point, 4 runs (16 atoms, spin-polarised, light settings): from 16 s (150 k-points) to 22 s (160 k-points) on 16 vCPUs (AMD EPYC), summing to 75 s.", "r²SCAN relaxation, 2 runs (8 atoms): 13 s (336 k-points, 5 steps) and 16 s (768 k-points, 4 steps) on 16 vCPUs (AMD EPYC).", "r²SCAN single point with band energies (8 atoms, 441 k-points, bands at 317 k-points): 18 s on 16 vCPUs (AMD EPYC).", "r²SCAN single point with density of states (8 atoms, 189 k-points, 1,512-point k-mesh for the density of states): 11 s on 16 vCPUs (AMD EPYC).", "r²SCAN+SOC single point with density of states (8 atoms, 189 k-points, 1,512-point k-mesh for the density of states): 36 s on 16 vCPUs (AMD EPYC).", "Together these used 56 vCPU-minutes."]}}